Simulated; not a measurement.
{"formula": "YScMn2Si2C", "space_group": "Cm", "property": "electric field gradients and quadrupole couplings", "method": {"name": "r²SCAN", "program": "dft", "known_error": "In our tests on 74 crystals, none a known magnet or with a U, 83 quadrupole couplings lay typically 10% from the measured ones, but small ones can be far off, and in four salts with nearly degenerate d orbitals Fe's Mössbauer splittings were mostly 1.6 to 3 times too large."}, "notes": ["The gradients are for atoms at rest. Vzz is the tensor's principal value of largest size. A coupling is the size of eQVzz/h, for the isotope's tabulated quadrupole moment Q (Stone, IAEA, INDC(NDS)-0833, 2021). A site's number counts its element's sites in the structure's order.", "The gradients are those of the magnetic state, whose order, uneven filling of the orbitals or slight distortion can give a site a gradient or an asymmetry that the structure's symmetry forbids. Where it makes a site's atoms differ, the largest is given. An NQR line leaves out the hyperfine field of that order, which would split it.", "The remaining notes are on the crystal's structure and ground state.", "r²SCAN can give a metal moments that are too large, or that the real one lacks, and can choose the wrong order."], "caution": "Some of these results are doubtful; see the notes after them.", "values": {"sites": {"Y": {"Vzz_1e21_V_per_m2": -2.13, "asymmetry": 0.95}, "Sc": {"Vzz_1e21_V_per_m2": -1.46, "asymmetry": 0.89, "Vzz_axis": "along b", "isotope": "45Sc", "quadrupole_coupling_size_MHz": 7.79, "highest_NQR_line_MHz": 1.53}, "Mn1": {"Vzz_1e21_V_per_m2": -4.79, "asymmetry": 0.41, "isotope": "55Mn", "quadrupole_coupling_size_MHz": 38.2, "highest_NQR_line_MHz": 11.1}, "Mn2": {"Vzz_1e21_V_per_m2": -4.42, "asymmetry": 0.35, "isotope": "55Mn", "quadrupole_coupling_size_MHz": 35.2, "highest_NQR_line_MHz": 10.3}, "Si1": {"Vzz_1e21_V_per_m2": 2.78, "asymmetry": 0.2}, "Si2": {"Vzz_1e21_V_per_m2": 1.97, "asymmetry": 0.29}, "C": {"Vzz_1e21_V_per_m2": -2.32, "asymmetry": 0.26}}}, "structure": {"cell": {"a": 10.676, "b": 3.74, "c": 6.838, "beta": 127.47}, "sites": [["Y", "2a", 0, 0, 0], ["Sc", "2a", 0.1344, 0, 0.5754], ["Mn", "2a", 0.3677, 0, 0.2065], ["Mn", "2a", 0.7721, 0, 0.3793], ["Si", "2a", 0.4288, 0, 0.611], ["Si", "2a", 0.7074, 0, 0.9615], ["C", "2a", 0.574, 0, 0.306]], "relaxed_in": "r²SCAN", "starting_structure": "a calculated one from the Open Quantum Materials Database"}, "ground_state": {"method": "r²SCAN", "program": "dft", "energy_above_hull_meV_per_atom": 17, "magnetic_order": "ferrimagnetic"}, "notes_on_the_results": {"notes": ["At Y, Mn1, Mn2, Si1, Si2 and C, a coarser mesh of k-points may change the gradient by up to a quarter, or by 0.04 × 10²¹ V/m² where it is small.", "Where the asymmetry is near 1, Vzz's sign and axis say little."]}, "run_times": {"this_property": ["r²SCAN single point with electric field gradients, 2 runs (7 atoms, spin-polarised): 2.1 min (1,728 k-points) and 3.4 min (3,600 k-points) on 16 vCPUs (AMD EPYC)."]}}